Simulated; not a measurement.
{"formula": "Al4TiO8", "space_group": "C2/m", "property": "point defect", "of": {"defect": "Nb on Ti's site"}, "method": {"name": "r²SCAN supercell at one k-point, searched from several starting structures in PBEsol, relaxed in VASP, given its energies by single points in our DFT code, corrected for its size, and set against HSE06's band edges", "program": "VASP 6.6.1 for the supercells' structures, with our DFT code for their energies, our DFT code for the band edges and the permittivity, and pydefect 0.10.1 for the correction", "known_error": "Twenty donors' levels were 0.15 eV from measured ones on average, but the seven deeper than 0.1 eV were 0.4 off and the worst 1.4; formation energies were 0.5 eV off for Schottky and Frenkel pairs, nearly all in halides, and a like calculation of neutral oxygen vacancies was 0.8 eV off. All those tests but the oxygen vacancies' had VASP's energies for the supercells, and not our DFT code's. The cells weren't relaxed again in our DFT code, which would usually change the energies only slightly. A capture's relaxation and emission peak are more sensitive to that."}, "notes": ["Charges from +1 to −1 were calculated, in a supercell of 104 atoms whose images lie 11.0 Å apart. There, at one mean-value k-point, away from Γ, VASP relaxed ten defect structures with PBEsol, and then, with r²SCAN, the best at each charge that the defect held. A relaxation stops, often at its first step in the second functional, once it is predicted to gain under 4 meV more in the first or 8 meV in the second, and that gain is counted. One that runs out of steps may have up to 50 meV left. The size correction (after Kumagai and Oba) uses a static permittivity of 8 to 43 by axis.", "Where Nb has a partly filled d or f shell, its levels are less sure, since r²SCAN misplaces such a shell.", "Each charge's spin was chosen at a k-point that splits degenerate levels, and in PBEsol unless another came close there, so a higher one may be the true one. Only the nearest neighbours are listed, so longer bonds may be left out. In such a compound of Ti, HSE06's gap may be too wide as well as too narrow, and the levels' depths err with it. The edges' error also passes into the formation energies of charged states, and of those with a shallow or localised carrier.", "The remaining notes are on the crystal's structure and ground state.", "The gap in r²SCAN is typically 20 to 30% too narrow, by our tests."], "caution": "Some of these results are doubtful; see the notes after them.", "structure": {"cell": {"a": 11.724, "b": 2.935, "c": 9.248, "beta": 123.82}, "sites": [["Al", "4i", 0.238, 0, 0.6323], ["Al", "4i", 0.4631, 0, 0.2892], ["Ti", "2a", 0, 0, 0], ["O", "4i", 0.1047, 0, 0.6846], ["O", "4i", 0.1702, 0, 0.2259], ["O", "4i", 0.3564, 0, 0.5435], ["O", "4i", 0.439, 0, 0.0834]], "relaxed_in": "r²SCAN", "starting_structure": "a calculated one, made by putting other elements into a structure from the Materials Project or the Crystallography Open Database and relaxing it with the learned potential PET-OMat"}, "values": {"host_band_gap_eV": 4.17, "stable_charges": [1, 0], "further_charges_may_be_stable": true, "transition_levels": [{"charges": "+1/0", "above_valence_band_eV": 3.36, "below_conduction_band_eV": 0.81}], "formation_energy_with_fermi_level_at_valence_band_top_eV": {"+1": -3.12, "0": 0.24}, "formation_energy_with_fermi_level_in_mid_gap_eV": -1.03, "growth_for_these_energies": {"favours_the_defect": "most", "chemical_potentials_from_elements_at_0_K_eV": {"Nb": -0.77, "Ti": -2.18}, "in_equilibrium_with": ["the phases into which the crystal would decompose, in its place", "solid TiO₂ from the Materials Project", "solid Ti₁₅NbO₃₂ from the Materials Project"]}, "unpaired_electrons": {"+1": 0, "0": 1}, "capture_of_a_carrier": {"charge_before": 0, "captures": "hole", "zero_phonon_line_eV": 3.36, "relaxation_energy_eV": 0.64, "mean_phonon_energy_meV": 101, "huang_rhys_factor": null, "classical_barrier_to_nonradiative_capture_eV": null, "emission_peak_if_radiative_eV": 2.72, "emission_width_at_300_K_eV": 0.61}}, "ground_state": {"method": "r²SCAN", "program": "our DFT code", "energy_above_hull_meV_per_atom": 21, "magnetic_order": "none"}, "notes_on_the_results": {"notes": ["Aligned by the mean electrostatic potential, HSE06's valence-band top lies 0.84 eV below r²SCAN's, and its conduction-band bottom 0.45 eV above r²SCAN's, whose gap is 2.88 eV with the supercell's settings. Unless it is said below, a deep level stays put while those edges move, so its depth changes by that edge's shift.", "The formation energies and levels are from single points in our DFT code with r²SCAN, at the same k-point, on the structures that VASP relaxed: the perfect cell's and the defect's at charges of +1, 0 and −1. The elements' energies are our DFT code's too, as the chemical potentials are. The structures, the spins, the orbitals that decide which states count and the relaxation that follows a capture are VASP's. So are r²SCAN's own gap and band edges above, and the energy by which the perfect crystal traps a carrier, which therefore compares only roughly with the energies here.", "At a charge of +1, it has 6 O at 1.97 to 2.00 Å, where Ti had 6 O at 1.93 to 1.97 Å. At a charge of 0, with one unpaired electron and 92% of the atoms' spin on one Nb and three Ti, it has 6 O at 1.98 to 2.03 Å, where Ti had 6 O at 1.93 to 1.97 Å. At a charge of −1, it has 6 O at 1.98 to 2.06 Å, where Ti had 6 O at 1.93 to 1.97 Å.", "These energies put the crystal 21 meV per atom above its competing phases of other formulas, which is within the functional's error, so it is taken as level with them, which narrows the chemical potentials' range or fixes them.", "At a charge of 0 the defect can capture a hole from the valence-band top, which frees 3.36 eV. The atoms then move, by 0.6 amu^½ Å in mass-weighted distance, and give 0.64 eV to phonons, so the emission peaks at 2.72 eV. Of that relaxation, 0.40 eV is the correction for the cell's size, mostly for the ions' polarisation beyond it. The motion and its forces are only those within the cell. By the forces that set off that motion, the phonons' mean energy is 101 meV. That makes the band 0.60 eV wide at half its height in the cold, and 0.61 eV at 300 K. The classical barrier to capture and the Huang–Rhys factor are too sensitive to the small forces that were left on the initial structure to be given. Any error in HSE06's gap passes into these energies. Stiff modes rule the phonons' mean energy, so a Huang–Rhys factor made from it would be a lower bound. This isn't the light of a transition within Nb's own d or f shells, which wasn't calculated. The hole is taken from its band's edge, though by this method it first traps itself in this crystal, by 1.10 eV, which would lower the zero-phonon line by as much. In our tests in GaN, this method's emission peaks were 0.15 to 0.9 eV too low.", "At a charge of −1, but for the move of the conduction-band bottom to HSE06's, electrons are bound hardly more deeply than in the perfect crystal, if at all, and may lie on the host. So that charge isn't counted. Whether a charge more negative than 0 is stable isn't known, since that turns on an energy that this method can't give.", "These numbers aren't settled, and are only for information. With the Fermi level at the valence-band top, the formation energy came out at 4.29 eV at a charge of −1. Counted from the valence-band top, the runs put the level (0/−1) at 4.05 eV.", "O₂ is taken as no richer than at 1000 K and 1 bar, and all else is at 0 K. With the Fermi level less than 3.12 eV above the valence-band top its energy is below zero, so it would form until it had pushed the Fermi level back."]}, "run_times": {"this_property": ["Our DFT code, r²SCAN single point, 5 runs: from 6 s (13 atoms, 80 k-points) to 3.5 min (104 atoms, 1 k-point, spin-polarised) on 4 vCPUs (Intel Xeon), summing to 5.7 min.", "Our DFT code, HSE06 single point with band energies (13 atoms, 108 k-points, bands at 3 k-points): 63 s on 16 vCPUs (AMD EPYC).", "Our DFT code, r²SCAN single point with band energies (13 atoms, 144 k-points, bands at 4 k-points): 9 s on 4 vCPUs (AMD EPYC).", "Our DFT code, r²SCAN DFPT Γ-point phonons, permittivity and Born charges with their ground state (13 atoms, 108 k-points, further k-points of its own for the field's response): 40 s on 4 vCPUs (Intel Xeon 6975P-C).", "pydefect, finite-size charge corrections, 12 runs: 2 to 4 s each on 4 vCPUs (AMD EPYC), summing to 35 s.", "Its runs, timed or not, include those on the perfect crystal, and any on an element, but not those behind its hull of competing phases."]}}